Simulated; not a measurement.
{"formula": "LiCr2AsO6", "space_group": "R3", "property": "relaxed structure and formation energy", "method": {"name": "r²SCAN+U (U = 1 eV on Cr)", "program": "dft", "known_error": "On oxides and halides with a U in our tests, it missed measured formation enthalpies by 0.03 eV per atom and volumes by 1% on average. Its competing phases and elements may have used any of our builds. Put on one zero, their energies agreed within 0.13 meV per atom in nine of ten, but about one magnetic run in fifty ended in another state."}, "notes": ["A learned potential took the relaxation's first steps, and DFT finished it. No distortion of lower symmetry was looked for, except any that an order of spins or orbitals brings, so the crystal may be unstable against one.", "The hull is built from a list of measured and predicted phases of these elements, in the same method. Most of those were relaxed by a learned potential and then loosely by DFT, which in a few left the potential's cell as it was.", "The energies of the metals with a U, and of O₂, F₂ and Cl₂, each have a shift that is fitted to measured formation enthalpies.", "A label such as Cr1 counts that element's sites, in the structure's order.", "The formation energy is relative to bcc Li, Cr's fitted energy, black As (not its usual form) and O₂'s fitted energy.", "Our list of phases has no other structure of this formula, so none was compared.", "In our tests on oxides, the gap in r²SCAN with a U missed measured ones by 0.5 eV on average, and was about as often too wide as too narrow.", "r²SCAN+U can choose the wrong magnetic order, or give one to a crystal that really has none."], "values": {"formation_energy_eV_per_atom": -2.073, "energy_above_hull_meV_per_atom": 29, "band_gap_eV": 2.73, "gap_is_direct": false, "least_direct_gap_eV": 2.8, "density_g_per_cm3": 4.91, "volume_Å3_per_atom": 9.52, "magnetic_order": "ferromagnetic", "kind_of_order_is_decided_in_this_method": true, "net_moment_μB_per_formula_unit": 6.0, "dimensions_of_bonding": 3, "is_polar": true, "nearest_neighbours_Å": {"As–O": 1.81, "Li–O": 1.93, "Cr–O": 1.96}, "neighbours": {"Li": "6 O (3 at 1.93 and 3 at 2.34 Å) [LiO₆ octahedron, uneven bonds, angles 73 to 108°]", "Cr1": "6 O (3 at 1.96 and 3 at 2.01 Å) [CrO₆ octahedron, angles 79 to 100°]", "Cr2": "6 O at 2.01 Å [CrO₆ octahedron, angles 76 to 98°]", "As": "6 O (3 at 1.81 and 3 at 1.88 Å) [AsO₆ octahedron, angles 82 to 98°]", "O1": "1 As at 1.81 Å, 2 Cr at 2.01 Å and 1 Li at 2.34 Å", "O2": "1 As at 1.88 Å, 1 Li at 1.93 Å and 2 Cr at 1.96 and 2.01 Å"}, "shortest_distances_of_other_pairs_Å": {"Li–Cr": 2.9, "Cr–Cr": 3.59}, "lowest_mixture_of_other_formulas": [{"formula": "CrAsO4", "space_group": "Pbcn", "share_of_atoms": 0.4, "formation_energy_eV_per_atom": -1.836, "structure_is_from": "our own calculations"}, {"formula": "Cr2O3", "space_group": "R-3c", "share_of_atoms": 0.333, "formation_energy_eV_per_atom": -2.375, "structure_is_from": "the Materials Project"}, {"formula": "Li3AsO4", "space_group": "Pmn2_1", "share_of_atoms": 0.267, "formation_energy_eV_per_atom": -2.161, "structure_is_from": "the Materials Project"}], "energy_above_that_mixture_meV_per_atom": 29}, "structure": {"cell": {"a": 4.936, "c": 13.543}, "sites": [["Li", "3a", 0, 0, 0], ["Cr", "3a", 0, 0, 0.2145], ["Cr", "3a", 0, 0, 0.7202], ["As", "3a", 0, 0, 0.5247], ["O", "9b", 0.0233, 0.3371, 0.1258], ["O", "9b", 0.0502, 0.6772, 0.282]], "relaxed_in": "r²SCAN+U (U = 1 eV on Cr)", "before_relaxation": {"source": "a calculated one from the Alexandria database", "space_group": "R3", "cell": {"a": 5.023, "c": 13.775}, "sites": [["Li", "3a", 0, 0, 0], ["Cr", "3a", 0, 0, 0.2149], ["Cr", "3a", 0, 0, 0.7208], ["As", "3a", 0, 0, 0.5252], ["O", "9b", 0.0238, 0.3364, 0.126], ["O", "9b", 0.0508, 0.6771, 0.2822]]}}, "notes_on_the_results": {"notes": ["Through its 6 O, Li shares a face with 1 Cr, edges with 3 Cr, and corners with 3 Cr and 6 As. Through its 6 O, Cr1 shares a face with 1 Li, edges with 3 As, and corners with 3 Li and 6 Cr (Cr–O–Cr 127 to 136°). Through its 6 O, Cr2 shares a face with 1 As, edges with 3 Li, and corners with 6 Cr (Cr–O–Cr 127 to 136°) and 3 As. Through its 6 O, As shares a face with 1 Cr, edges with 3 Cr, and corners with 6 Li and 3 Cr.", "Occupations of the d shells' natural orbitals, out of 1 for each spin, with U = 1 eV on Cr: Cr1, majority 0.98 × 3, 0.31 × 2 and minority 0.24 × 2, 0.09 × 2, 0.07; Cr2, majority 0.98 × 3, 0.31 × 2 and minority 0.22 × 2, 0.08, 0.07 × 2.", "The band gap is indirect, from a point near k = (0.51, −0.08, 0.1) to the zone-boundary point k = (0, 0.5, 1). Both edges of the gap belong to the majority spin. The least direct gap within one spin lies at the zone-boundary point k = (0, 0.5, 1). Here k is in the reciprocal axes of the conventional cell."]}, "run_times": {"relaxation_and_ground_state": ["The learned potential PET-OMat, first guess at the structure, which DFT may not use (10 atoms): 7 s on 4 vCPUs (AMD EPYC).", "r²SCAN+U single point, 11 runs: from 8 s (10 atoms, 4×4×4 k-mesh, spin-polarised, light settings) to 25 s (10 atoms, 432 k-points, spin-polarised) on 4 vCPUs (Intel Xeon), summing to 2.6 min.", "r²SCAN+U single point, 3 runs (spin-polarised): from 16 s (40 atoms, 16 k-points, light settings) to 2.0 min (40 atoms, 108 k-points) on 16 vCPUs (Intel Xeon), summing to 3.0 min.", "r²SCAN+U relaxation, 2 runs (spin-polarised): 12 s (10 atoms, 98 k-points, 7 steps) and 30 s (20 atoms, 60 k-points, 5 steps) on 16 vCPUs (Intel Xeon).", "r²SCAN+U single point with band energies, 3 runs (10 atoms, 432 k-points, spin-polarised): from 11 s (bands at 141 k-points) to 20 s (bands at 74 k-points) on 16 vCPUs (Intel Xeon), summing to 47 s.", "Together these used 82 vCPU-minutes."]}}